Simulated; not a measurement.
{"formula": "SrLaIn", "space_group": "P6_3/mmc", "property": "Bader charges", "method": {"name": "r²SCAN, with Bader's analysis of the density", "program": "our DFT code", "known_error": "In our tests on over 100 crystals, our DFT code's and VASP's mean charges of an element differed by 0.01 e in the median, and by about 0.3 e at most, in perchlorates, where our DFT code's match a calculation with all the electrons."}, "notes": ["A Bader charge is not an oxidation state: in a salt it's usually smaller, and in an alloy it also counts how the atoms share the space.", "Our own script averages the atoms' charges, and gives any maximum of the density on a bond between two like atoms of a non-metal or metalloid to those atoms.", "Electrons between the atoms, as in an electride, count as an atom's unless the density has a maximum there."], "caution": "The crystal's structure or ground state is in some doubt; see the notes after the results.", "values": {"mean_charges_e": {"Sr": 1.14, "La": 1.04, "In": -2.18}, "mean_basin_volumes_Å3": {"Sr": 23.1, "La": 30.4, "In": 50.6}}, "structure": {"cell": {"a": 5.702, "c": 7.397}, "sites": [["Sr", "2a", 0, 0, 0], ["La", "2c", "1/3", "2/3", 0.25], ["In", "2d", "1/3", "2/3", 0.75]], "relaxed_in": "r²SCAN", "starting_structure": "a calculated one from the Alexandria database"}, "ground_state": {"method": "r²SCAN", "program": "our DFT code", "energy_above_hull_meV_per_atom": 0, "magnetic_order": "none"}, "notes_on_the_results": {"notes": ["The remaining notes are on the crystal's structure and ground state.", "The ground state's bands, in r²SCAN, touch or overlap only slightly, and that functional can close a real gap."]}, "run_times": {"this_property": ["Our DFT code, r²SCAN single point with Bader charges (6 atoms, 567 k-points): 17 s on 4 vCPUs (AMD EPYC)."]}}